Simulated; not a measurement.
{"formula": "Ca2GaRhO5", "space_group": "Cmc2_1", "property": "dielectric response", "method": {"name": "r²SCAN perturbation theory, at 0 K", "program": "dft", "known_error": "In our tests against measurements, in r²SCAN, electronic permittivities under 5, in transition metals' compounds, were typically 10% off (4 crystals), and static ones under 20 were 4% off (85, mostly measured at room temperature)."}, "notes": ["The indices and the reflectance, at normal incidence, hold well below the gap and above the vibrations, and the polarisability is by Clausius and Mossotti's relation. A single permittivity is a mean over directions, and the single index and the reflectance follow from the mean electronic permittivity. The principal indices are listed lowest first, and the birefringence is their spread.", "Tensors have x along a and y in the plane of a and b, and a Born tensor is that of the atom at its site's listed position, with a row for each direction of the field. An element's sites are numbered in the structure's order.", "The listed frequencies are harmonic, at Γ and transverse, with each degenerate set given once. Stability away from Γ wasn't calculated.", "The static permittivity is for a cell that keeps its shape, so it leaves out any part from a piezoelectric strain.", "The remaining notes are on the crystal's structure and ground state.", "In our tests on compounds of Rh, Ir, Pd, Pt or Au with oxygen or a halogen, the gap in r²SCAN was typically 30 to 50% narrower than HSE06's, which may itself be too wide."], "caution": "Some of these results are doubtful; see the notes after them.", "structure": {"cell": {"a": 3.219, "b": 12.875, "c": 10.188}, "sites": [["Ca", "4a", 0, 0.0976, 0], ["Ca", "4a", 0, 0.1455, 0.3691], ["Ga", "4a", 0, 0.466, 0.2206], ["Rh", "4a", 0, 0.2193, 0.642], ["O", "4a", 0, 0.0616, 0.6294], ["O", "4a", 0, 0.2726, 0.011], ["O", "4a", 0, 0.3085, 0.2651], ["O", "4a", 0, 0.3823, 0.6697], ["O", "4a", 0, 0.4961, 0.8931]], "relaxed_in": "r²SCAN", "starting_structure": "a calculated one from the Alexandria database"}, "values": {"static_permittivity": 14.2, "electronic_permittivity": 4.95, "ionic_permittivity": 9.26, "refractive_index": 2.22, "principal_refractive_indices": [2.045, 2.24, 2.374], "birefringence": 0.33, "reflectance_below_the_gap": 0.144, "electronic_polarisability_Å3_per_formula_unit": 14.3, "static_permittivity_tensor": [[14.1, 0, 0], [0, 15.6, 0], [0, 0, 13.0]], "electronic_permittivity_tensor": [[5.64, 0, 0], [0, 5.02, 0], [0, 0, 4.18]], "born_charges_e": [{"site": "Ca1", "mean": 2.57, "tensor": [[2.37, 0, 0], [0, 2.74, 0.18], [0, 0.44, 2.59]]}, {"site": "Ca2", "mean": 2.58, "tensor": [[2.39, 0, 0], [0, 2.39, -0.05], [0, 0.16, 2.96]]}, {"site": "Ga", "mean": 3.08, "tensor": [[2.78, 0, 0], [0, 4.03, 0.08], [0, 0.22, 2.41]]}, {"site": "Rh", "mean": 2.23, "tensor": [[3.56, 0, 0], [0, 2.16, -0.04], [0, -0.02, 0.98]]}, {"site": "O1", "mean": -1.99, "tensor": [[-1.89, 0, 0], [0, -2.87, -0.03], [0, -0.09, -1.22]]}, {"site": "O2", "mean": -2.07, "tensor": [[-2.99, 0, 0], [0, -1.17, 0], [0, 0.11, -2.04]]}, {"site": "O3", "mean": -1.96, "tensor": [[-2.72, 0, 0], [0, -1.48, -0.02], [0, -0.16, -1.68]]}, {"site": "O4", "mean": -2.28, "tensor": [[-1.54, 0, 0], [0, -3.6, -0.28], [0, -0.29, -1.71]]}, {"site": "O5", "mean": -2.15, "tensor": [[-1.96, 0, 0], [0, -2.2, -0.15], [0, 0.05, -2.3]]}], "infrared_active_frequencies_cm-1": [74, 116, 129, 131, 143, 149, 172, 187, 191, 195, 207, 221, 233, 236, 259, 267, 294, 303, 304, 313, 327, 372, 375, 404, 411, 435, 439, 442, 476, 482, 484, 484, 501, 506, 520, 521, 551, 601, 608, 608, 653, 697], "permittivity_that_each_adds": [0.55, 0.01, 0.07, 0.46, 0.0, 0.3, 0.11, 0.1, 0.17, 1.03, 0.69, 0.59, 0.0, 0.1, 0.46, 0.01, 0.08, 0.01, 0.25, 0.82, 0.02, 0.33, 0.0, 1.09, 0.0, 0.02, 1.0, 0.25, 0.12, 0.04, 0.01, 0.24, 0.04, 0.05, 0.01, 0.0, 0.02, 0.11, 0.0, 0.01, 0.08, 0.0], "other_optical_frequencies_cm-1": [63, 116, 149, 193, 276, 309, 459, 474, 601], "highest_polar_longitudinal_frequency_cm-1": 700}, "ground_state": {"method": "r²SCAN", "program": "dft", "energy_above_hull_meV_per_atom": 28, "magnetic_order": "none"}, "notes_on_the_results": {"notes": ["The k-mesh may be coarse for the vibrations. It wasn't refined further, since a small error in their forces would change the static permittivity by under 4%.", "Of the 9.26 that the ions add to the mean permittivity, 1.09 comes from the vibration at 404 cm⁻¹ (kinetic energy 78% O and 14% Ca), 1.03 from that at 195 cm⁻¹ (50% Ca, 19% Ga, 17% Rh and 14% O) and 1.00 from that at 439 cm⁻¹ (77% O and 23% Rh). The lowest vibration that adds 0.1 or more is at 74 cm⁻¹ (41% Ga, 24% Rh, 17% Ca and 17% O), and adds 0.55. The polar vibrations' mean frequency, weighted by what each adds and taken over inverse squares, is 192 cm⁻¹.", "The lowest optical vibration's kinetic energy is 35% Rh, 28% O, 27% Ca and 10% Ga, and the highest one's 84% O and 14% Ga."]}, "run_times": {"this_property": ["r²SCAN DFPT Γ-point phonons, permittivity and Born charges with their ground state (18 atoms, 96 k-points, further k-points of its own for the field's response): 91 s on 16 vCPUs (AMD EPYC)."]}}